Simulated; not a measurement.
{"formula": "Sc2TiTe4", "space_group": "C2/m", "property": "Bader charges", "method": {"name": "r²SCAN+rVV10, with Bader's analysis of the density", "program": "our DFT code", "known_error": "In our tests on over 100 crystals, our DFT code's and VASP's mean charges of an element differed by 0.01 e in the median, and by about 0.3 e at most, in perchlorates, where our DFT code's match a calculation with all the electrons."}, "notes": ["Sites are numbered by element in the order of the structure's list, and are given only where an element's atoms differ by 0.05 e or more.", "A Bader charge is not an oxidation state: in a salt it's usually smaller, and in an alloy it also counts how the atoms share the space.", "Our own script averages the atoms' charges, and gives any maximum of the density on a bond between two like atoms of a non-metal or metalloid to those atoms.", "The values leave out spin–orbit coupling.", "The remaining notes are on the crystal's structure and ground state.", "r²SCAN+rVV10 can choose the wrong magnetic order, or give one to a crystal that really has none."], "caution": "The crystal's structure or ground state is in some doubt; see the notes after the results.", "values": {"mean_charges_e": {"Sc": 1.65, "Ti": 1.3, "Te": -1.15}, "charges_of_unlike_sites_e": {"Te1": -1.12, "Te2": -1.18}, "mean_basin_volumes_Å3": {"Sc": 11.8, "Ti": 12.8, "Te": 39.2}}, "structure": {"cell": {"a": 14.997, "b": 4.091, "c": 7.177, "beta": 118.82}, "sites": [["Sc", "4i", 0.2525, 0, 0.2341], ["Ti", "2a", 0, 0, 0], ["Te", "4i", 0.1157, 0, 0.7817], ["Te", "4i", 0.3745, 0, 0.7077]], "relaxed_in": "r²SCAN+rVV10", "starting_structure": "a calculated one from the Alexandria database"}, "ground_state": {"method": "r²SCAN+rVV10", "program": "our DFT code", "energy_above_hull_meV_per_atom": 0, "magnetic_order": "antiferromagnetic"}, "notes_on_the_results": {"notes": ["The remaining notes are on the crystal's structure and ground state.", "Calculated moments can open a gap as narrow as this crystal's in one that is really a metal, as r²SCAN's do in TaSe₂, though a real gap may also be wider."]}, "run_times": {"this_property": ["Our DFT code, r²SCAN+rVV10 single point with Bader charges (14 atoms, 120 k-points, spin-polarised): 67 s on 16 vCPUs (AMD EPYC)."]}}